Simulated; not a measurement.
{"step": "CH4* → CH3* + H*", "covered_by": "CH3*, 8 in the cell, or 7.6 a nm²", "face": "δ-Ni₂Si(100)", "about": "Part of a network of reactions for the thermal atomic layer deposition of Ni2Si on itself. The slab was cut from the crystal at rev-vdW-DF2's lattice (a = 5.016, b = 3.715, c = 7.040 Å), and is 6.9 Å thick, with its lowest 44% of atoms held and Ni outermost. In rev-vdW-DF2 it had the lowest surface energy, by only 1 to 3%, of 57 endings of 9 low-index faces that aren't polar, each in its smallest cell, at chemical potentials midway between those of the film's equilibria with its two neighbouring solids. In rev-vdW-DF2's tests of this slab with Cl, CO and an adatom, a finer k-mesh than the energies' moved an energy of adsorption by up to 0.007 eV (0.5%), a wider cell (where the site was the same) by 0.009 eV (0.7%), and more held layers by 0.07 eV (5.0%), where the percentages are of those energies' mean size. The film is taken to be this form of the crystal, though it may grow in another, or be amorphous.", "method": "Plane-wave PAW DFT in our DFT code. rev-vdW-DF2 made the structures and vibrations, from starts that learned potentials proposed, and r²SCAN+rVV10, optB88-vdW and RPBE are single points on those structures. optB88-vdW is close kin to rev-vdW-DF2, so their agreement shows little. RPBE has no dispersion, so it binds large fragments too weakly, to the slab and to each other. A star marks what is adsorbed. Energies are electronic, with no zero-point energy unless they say so. PET-MAD ran with D3 dispersion. The slab is Ni48Si24, with its lowest 32 atoms held, in a cell of 1.05 nm² by 22.5 Å, with a dipole correction. Its k-mesh is 2×2 shifted for structures and 3×3 for energies, which are extrapolated from a Gaussian smearing of 0.2 eV. Each energy had a search for lower electronic states. rev-vdW-DF2's also tested for a magnet, and the other methods have spin only where it found one. In a bond or a structure the slab's atoms are marked (s) and the layer's (l), and z is from the slab's highest atom under the layer alone. Atoms count as bonded within 1.22 times the sum of their covalent radii plus 0.1 Å, and hollows of different stacking aren't told apart. Wavenumbers are with the slab held still, so by the reduced mass the stretch of a bond to one of its atoms is too low, by up to about half where that atom is much the lighter. The layer is held still too, so the stretch of a heavy atom's bond to one of its light atoms can be several times too low. The layer's copies are spectators, and whatever the equation names is added to them. Every structure has that same count, which stay whole on the slab but are arranged anew, and its energy is taken against the layer alone, as its own search arranged it, which needn't be the lowest way. What is added can squeeze the spectators into the rest of a small cell, which can cost more than on a wide face at this coverage. Only a metal atom that is added, bare or in a complex, may bond to spectators, and not if one of its ligands is their like. Any other bond to one counts as another species, and so as another step. Whether such a layer would form, or last at a process's temperature, isn't tested here. Each reactant and product is at its lowest found, in a cell of its own with the whole layer.", "the_layer_alone_in_rev-vdW-DF2": {"copies_by_their_bonds": {"C to 1 Ni and 1 Si": 4, "C to 2 Ni": 2, "C to 1 Ni": 2}}, "search": "The learned potential PET-MAD began 18 scans and 40 guesses with the bonds half made, tried tops in 80 further arrangements of the spectators, and refined the lowest. DFT tried 3 of its lowest paths, and a lower one may exist. Moves between sites, of the spectators too, are taken to be faster than the step.", "known_errors": ["Against 15 barriers of small molecules on Ru, Rh, Ir and NiAl, derived from measurements (three are those of functionals that match molecular beams, one of them RPBE), the mean absolute error was 0.41 eV (46% of the mean size) in rev-vdW-DF2, 0.50 (55%) in r²SCAN+rVV10, 0.35 (39%) in optB88-vdW and 0.16 (18%) in RPBE. On average rev-vdW-DF2 put the 7 from the gas 0.56 eV (77%) too low, the 5 splittings on the surface 0.29 eV (31%) too low and the 3 recombinations 0.28 eV (22%) too high. In rev-vdW-DF2, 29 differences between them of over 0.2 eV (0.87 on average) were 58% off, and 86% had the right sign. So rev-vdW-DF2 missed our pass mark (0.2 eV and 25%, with differences under 50% off and 85% right in sign). RPBE met it. Trends between faces are barely tested. No measured case had a halogen, a precursor or a large ligand, or was on Mo or a silicide.", "That check is of clean faces. Among spectators only two values were checked, water's binding among O on Ru and CO's barrier to burning among O on Rh (with 0.44 of a layer, against the measured 0.5), and the mean absolute error was 0.18 eV (20% of the mean size) in rev-vdW-DF2, 0.33 (37%) in r²SCAN+rVV10, 0.18 (21%) in optB88-vdW and 0.27 (30%) in RPBE. These are too few for a pass.", "A lower arrangement may exist. A fragment that is no step's reactant has seldom had such a start.", "Of 161 random states and tops on covered faces, a search twice as long from another seed found one lower by over 0.1 eV for 29 (18%), by 1.12 eV at most, and only a higher one for 25. It found one for 1 of the 2 that had none.", "In 14 random cases with no spin in the narrower cells, VASP's r²SCAN+rVV10 gave the saddles' heights over their two ends within 0.008 eV of this program's on average (1.0% of their mean size), and 0.04 eV at worst."], "outcome": "The top is a saddle that was converged on DFT's forces, with a negative curvature along its mode. DFT relaxations from its two sides gave the structures before and after it. Those could stop at 0.05 eV/Å, so either may be a shelf and no true minimum.", "top_above_the_reactants_eV": {"covered": {"rev-vdW-DF2": 1.88, "r²SCAN+rVV10": 1.77, "optB88-vdW": 1.97, "RPBE": 2.65, "range": "0.88 eV, 43% of their mean size (0.20 eV without RPBE)"}, "clean": {"rev-vdW-DF2": 0.83, "r²SCAN+rVV10": 0.87, "optB88-vdW": 0.91, "RPBE": 0.91}}, "top_above_the_free_molecule_eV": {"covered": {"rev-vdW-DF2": 1.75, "r²SCAN+rVV10": 1.64, "optB88-vdW": 1.79, "RPBE": 2.7, "range": "1.06 eV, 54% of their mean size (0.15 eV without RPBE)", "signs": "agree"}, "clean": {"rev-vdW-DF2": 0.58, "r²SCAN+rVV10": 0.5, "optB88-vdW": 0.65, "RPBE": 1.0}}, "top_above_the_products_eV": {"covered": {"rev-vdW-DF2": 0.26, "r²SCAN+rVV10": 0.29, "optB88-vdW": 0.29, "RPBE": 0.24, "range": "0.05 eV, 19% of their mean size (0.03 eV without RPBE)"}, "clean": {"rev-vdW-DF2": 0.57, "r²SCAN+rVV10": 0.65, "optB88-vdW": 0.56, "RPBE": 0.45}}, "reaction_energy_eV": {"covered": {"rev-vdW-DF2": 1.62, "r²SCAN+rVV10": 1.49, "optB88-vdW": 1.68, "RPBE": 2.41, "range": "0.92 eV, 51% of their mean size (0.19 eV without RPBE)", "signs": "agree"}, "clean": {"rev-vdW-DF2": 0.26, "r²SCAN+rVV10": 0.22, "optB88-vdW": 0.35, "RPBE": 0.47}}, "rise_of_the_top_from_the_clean_face_eV": {"rev-vdW-DF2": 1.18, "r²SCAN+rVV10": 1.14, "optB88-vdW": 1.14, "RPBE": 1.7, "range": "0.56 eV, 43% of their mean size (0.04 eV without RPBE)", "signs": "agree"}, "rates": {"about": "By transition-state theory, at kT/h over the highest in free energy of the top and the two sides, with no tunnelling, diffusion or count of equivalent paths. Where two fragments meet, a constant is per site, and is to be multiplied by both coverages. The adsorbate's atoms vibrate harmonically on a rigid slab, with imaginary modes and those under 50 cm⁻¹ raised to that, which understates the entropy of what is loosely bound. They leave out the layer's own vibrations and the entropy of its arrangements.", "°C": [200, 300, 400], "forward": {"rev-vdW-DF2_zero_point_change_to_the_top_eV": -0.12, "rev-vdW-DF2_prefactor_over_the_top_at_300_°C_per_s": "2.1e+10", "log10_rate_constant_per_s": {"rev-vdW-DF2": [-8.4, -5.2, -2.9], "r²SCAN+rVV10": [-7.3, -4.2, -2.1], "optB88-vdW": [-9.3, -5.9, -3.5], "RPBE": [-16.7, -12.0, -8.7], "range": [9.4, 7.8, 6.6], "range_without_RPBE": [2.0, 1.7, 1.4]}}, "backward": {"rev-vdW-DF2_zero_point_change_to_the_top_eV": -0.04, "rev-vdW-DF2_prefactor_over_the_top_at_300_°C_per_s": "3.3e+13", "log10_rate_constant_per_s": {"rev-vdW-DF2": [11.1, 11.6, 12.0], "r²SCAN+rVV10": [10.8, 11.4, 11.8], "optB88-vdW": [10.8, 11.4, 11.8], "RPBE": [11.3, 11.8, 12.1], "range": [0.5, 0.4, 0.3], "range_without_RPBE": [0.3, 0.2, 0.2]}}, "from_the_gas": {"about": "Of an ideal gas that is trapped at every collision, and then either leaves or takes this step, on 15 sites a nm². It assumes a free way to where the path begins, which may be a ready hole in the layer, so the real chance may be orders of magnitude lower.", "collisions_per_site_and_s_at_10_Pa": [20000.0, 18000.0, 17000.0], "log10_chance_per_collision_if_the_way_in_is_free": {"rev-vdW-DF2": [-20.1, -16.9, -14.6], "r²SCAN+rVV10": [-18.9, -15.9, -13.8], "optB88-vdW": [-20.6, -17.3, -15.0], "RPBE": [-30.2, -25.3, -21.7], "range": [11.3, 9.4, 7.9], "range_without_RPBE": [1.7, 1.4, 1.2]}}}, "in_rev-vdW-DF2": {"apart": {"CH4*": "it lies clear of the slab", "CH3*": "C to 1 Ni and 1 Si", "H*": "H to 2 Ni"}, "along_the_path": {"before": {"eV_against_the_top_on_the_structures_mesh": -0.88, "parting_C1–H4_Å": 1.11, "bonded": "no bond to the slab"}, "top": {"eV_against_the_top_on_the_structures_mesh": 0.0, "parting_C1–H4_Å": 1.71, "bonded": "C to 1 Ni; H to 1 Ni"}, "after": {"eV_against_the_top_on_the_structures_mesh": -0.22, "parting_C1–H4_Å": 2.38, "bonded": "C to 1 Ni; H to 2 Ni"}}, "at_the_top": {"bonds_to_the_slab_Å": {"C1–Ni(s)": [2.02], "H4–Ni(s)": [1.5]}, "own_bonds_Å": {"C1–H2": 1.1, "C1–H3": 1.1, "C1–H5": 1.1}, "bader_charge_e": -0.19, "bader_charges_e": {"C1": -0.18, "H2": 0.01, "H3": 0.01, "H4": -0.02, "H5": -0.01}, "work_function_eV": {"the_layer_alone": 4.36, "with_it": 4.34}, "wavenumbers_cm-1": "879i 122 172 216 381 415 670 780 1152 1378 1409 1849 2935 3005 3051", "to_the_nearest_spectators_Å": ["H3–H(l) 2.01", "H2–H(l) 2.14", "H5–H(l) 2.60"], "structure_Å": "C1 0.00 0.00 1.91; H2 0.69 0.79 2.24; H3 -1.03 0.23 2.21; H4 0.39 -0.98 0.56; H5 0.30 -0.94 2.41; Ni(s) -0.11 0.27 -0.09; H(l) -1.88 2.05 2.29; H(l) 1.62 2.29 1.03; H(l) 1.97 -2.92 2.41"}}, "run_times": ["a search for a fragment's layers with the learned potential PET-MAD (128 atoms): 4,449 s on 16 vCPUs (AMD EPYC).", "anneals by molecular dynamics, and relaxations with a learned potential, and not DFT (104 atoms): 88 s on one shared H100.", "relaxations with a learned potential, and not DFT (104 atoms): 2 s on one shared H100.", "rev-vdW-DF2 relaxation of a slab in our DFT code, 5 runs (104 atoms): 66 to 269 s each on 16 vCPUs (AMD EPYC, Intel Xeon).", "rev-vdW-DF2 single point on a slab in our DFT code, with a search for lower electronic states, 3 runs (104 to 109 atoms): 40 to 342 s each on 16 vCPUs (AMD EPYC, Intel Xeon).", "a search for a fragment's poses with the learned potential PET-MAD (77 atoms): 141 s on 16 vCPUs (Intel Xeon).", "a search for a step's saddles with the learned potential PET-MAD, 2 runs (77 to 109 atoms): 926 to 2,070 s each on 16 vCPUs (AMD EPYC, Intel Xeon).", "a search for a fragment's poses among spectators with the learned potential PET-MAD (109 atoms): 523 s on 16 vCPUs (AMD EPYC).", "rev-vdW-DF2 search for a saddle and its ends in our DFT code, with the learned potential PET-MAD choosing the steps (109 atoms): 1,702 s on 16 vCPUs (Intel Xeon).", "r²SCAN+rVV10 single point on a slab in our DFT code, with a search for lower electronic states, 2 runs (104 to 109 atoms): 153 to 223 s each on 16 vCPUs (AMD EPYC).", "optB88-vdW single point on a slab in our DFT code, with a search for lower electronic states, 2 runs (104 to 109 atoms): 55 to 74 s each on 16 vCPUs (AMD EPYC).", "RPBE single point on a slab in our DFT code, with a search for lower electronic states, 2 runs (104 to 109 atoms): 50 to 79 s each on 16 vCPUs (AMD EPYC, Intel Xeon).", "rev-vdW-DF2 force constants of an adsorbate by finite differences in our DFT code (109 atoms): 571 s on 16 vCPUs (Intel Xeon)."]}